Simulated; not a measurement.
{"formula": "C10H8Br2N2Zn", "space_group": "C2/c", "property": "band gap", "method": {"name": "HSE06, without phonons or spin–orbit coupling, but for the values that name the coupling", "program": "dft", "known_error": ""}, "notes": ["Coordinates of k are in the reciprocal axes of the conventional cell."], "structure": {"cell": {"a": 10.81, "b": 14.247, "c": 7.606, "beta": 100.88}, "sites": [["N", "8f", 0.1183, 0.0935, 0.2247], ["H", "8f", 0.0884, 0.1418, 0.7222], ["H", "8f", 0.1023, 0.4705, 0.8663], ["H", "8f", 0.1953, 0.3706, 0.3409], ["H", "8f", 0.2285, 0.33, 0.8198], ["Zn", "4e", 0, 0.202, 0.25], ["C", "8f", 0.0653, 0.0083, 0.2344], ["C", "8f", 0.131, 0.0736, 0.7138], ["C", "8f", 0.1954, 0.4789, 0.8354], ["C", "8f", 0.2344, 0.0999, 0.1895], ["C", "8f", 0.248, 0.4332, 0.3218], ["Br", "8f", 0.0068, 0.2951, 0.5065]], "relaxed_in": "r²SCAN+rVV10", "starting_structure": "a measured one from the Crystallography Open Database"}, "values": {"band_gap_eV": 3.58, "gap_type": "direct", "valence_top_at": "zone-boundary point k = (0, 1, 0)", "conduction_bottom_at": "zone-boundary point k = (0, 1, 0)", "least_direct_gap_eV": 3.58, "band_gap_with_spin_orbit_eV": 3.54}, "ground_state": {"method": "r²SCAN+rVV10", "program": "dft", "energy_above_hull_meV_per_atom": 196, "band_gap_eV": 2.75, "magnetic_order": "none"}, "notes_on_the_results": {"notes": ["The gap with spin–orbit coupling is HSE06's, less the 0.04 eV that the coupling takes from the gap in r²SCAN on this structure.", "The remaining notes are on the crystal's structure and ground state.", "Its volume ends 6% smaller than in the measured structure from which it began. The calculation leaves out thermal and zero-point expansion."]}, "run_times": {"this_property": ["HSE06 single point with band energies (46 atoms, 3×3×3 k-mesh, bands at 5 k-points): 22 s on 32 vCPUs (AMD EPYC).", "r²SCAN single point, 2 runs (46 atoms): 5 s (24 k-points) and 18 s (80 k-points) on 16 vCPUs.", "r²SCAN single point with band energies, 2 runs (46 atoms, 24 k-points): 6 s (bands at 5 k-points) and 14 s (bands at 50 k-points) on 16 vCPUs (AMD EPYC).", "r²SCAN+SOC single point with band energies (46 atoms, 24 k-points, with a search for the band edges over many further k-points): 14 s on 16 vCPUs (AMD EPYC).", "Together these used 27 vCPU-minutes.", "Of these, the runs added for a study of the band edges with spin–orbit coupling (methods run: r²SCAN, r²SCAN+SOC) used 15 vCPU-minutes.", "A calculation may also rest on runs that weren't added for it."]}}